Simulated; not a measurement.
{"formula": "CaLa2Rh9", "space_group": "R-3m", "property": "relaxed structure and formation energy", "method": {"name": "r²SCAN", "program": "dft", "known_error": "On alloys and other crystals with few anions or none in our tests, it missed measured formation enthalpies by 0.05 eV per atom and volumes by 1.5% on average. Its competing phases and elements may have used any of our builds. Put on one zero, their energies agreed within 0.13 meV per atom in nine of ten, but about one magnetic run in fifty ended in another state."}, "notes": ["A learned potential took the relaxation's first steps, and DFT finished it. No distortion of lower symmetry was looked for, except any that an order of spins or orbitals brings, so the crystal may be unstable against one.", "The hull is built from a list of measured and predicted phases of these elements, in the same method. Most of those were relaxed by a learned potential and then loosely by DFT, which in a few left the potential's cell as it was.", "In our tests the cohesive energies of 22 transition metals missed by 0.4 eV per atom on average, and a compound carries its elements' errors in proportion.", "The states at the Fermi level are averaged over about 0.1 eV.", "A label such as Rh1 counts that element's sites, in the structure's order.", "The formation energy is relative to fcc Ca, double hcp La and fcc Rh.", "Our list of phases has no other structure of this formula, so none was compared."], "values": {"formation_energy_eV_per_atom": -0.452, "energy_above_hull_meV_per_atom": 28, "cohesive_energy_eV_per_atom": 5.36, "band_gap_eV": 0.0, "states_at_fermi_level_per_eV_per_atom": 1.01, "unenhanced_sommerfeld_coefficient_mJ_per_K2_per_mol_of_atoms": 2.38, "density_g_per_cm3": 9.64, "volume_Å3_per_atom": 17.85, "magnetic_order": "none", "dimensions_of_bonding": 3, "is_polar": false, "nearest_neighbours_Å": {"Rh–Rh": 2.59, "La–Rh": 3.05, "Ca–Rh": 3.06}, "neighbours": {"Ca": "18 Rh (6 at 3.06 and 12 at 3.39 Å) and 2 La at 3.63 Å", "La": "12 Rh (6 at 3.05, 3 at 3.16 and 3 at 3.44 Å), 3 La at 3.44 Å and 1 Ca at 3.63 Å", "Rh1": "6 Rh at 2.75 Å and 6 La at 3.16 Å [icosahedron]", "Rh2": "9 Rh (3 at 2.59, 3 at 2.63 and 3 at 3.06 Å) and 3 Ca at 3.06 Å", "Rh3": "7 Rh at 2.59 to 2.75 Å, 3 La (2 at 3.05 and 1 at 3.44 Å) and 2 Ca at 3.39 Å [icosahedron]"}, "lowest_mixture_of_other_formulas": [{"formula": "CaLaRh4", "space_group": "F-43m", "share_of_atoms": 0.5, "formation_energy_eV_per_atom": -0.591, "structure_is_from": "Alexandria"}, {"formula": "LaRh3", "space_group": "P6_3/mmc", "share_of_atoms": 0.333, "formation_energy_eV_per_atom": -0.553, "structure_is_from": "the Materials Project"}, {"formula": "Rh", "share_of_atoms": 0.167}], "energy_above_that_mixture_meV_per_atom": 28}, "structure": {"cell": {"a": 5.295, "c": 26.469}, "sites": [["Ca", "3a", 0, 0, 0], ["La", "6c", 0, 0, 0.137], ["Rh", "3b", 0, 0, 0.5], ["Rh", "6c", 0, 0, 0.3321], ["Rh", "18h", 0.1653, 0.8347, 0.4134]], "relaxed_in": "r²SCAN", "before_relaxation": {"source": "a calculated one from the Alexandria database", "space_group": "R-3m", "cell": {"a": 5.334, "c": 26.697}, "sites": [["Ca", "3a", 0, 0, 0], ["La", "6c", 0, 0, 0.1373], ["Rh", "3b", 0, 0, 0.5], ["Rh", "6c", 0, 0, 0.3324], ["Rh", "18h", 0.1658, 0.8342, 0.4139]]}}, "notes_on_the_results": {"notes": ["No lower state came from starting with parallel or opposed spins."]}, "run_times": {"relaxation_and_ground_state": ["The learned potential PET-MAD, first guess at the structure, which DFT may not use (12 atoms): 18 s on 4 vCPUs (AMD EPYC).", "r²SCAN single point, 14 runs (12 atoms): from 9 s (196 k-points, light settings) to 30 s (196 k-points, spin-polarised, light settings) on 4 vCPUs (AMD EPYC), summing to 4.8 min.", "r²SCAN single point, 4 runs (spin-polarised, light settings): from 15 s (24 atoms, 98 k-points) to 38 s (24 atoms, 100 k-points) on 16 vCPUs (AMD EPYC), summing to 1.9 min.", "r²SCAN relaxation (12 atoms, 196 k-points, 4 steps): 9 s on 16 vCPUs (AMD EPYC).", "r²SCAN single point with band energies (12 atoms, 256 k-points, bands at 150 k-points): 16 s on 16 vCPUs (AMD EPYC).", "Together these used 58 vCPU-minutes."]}}